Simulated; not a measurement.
{"series": "Binding of L, with a charge of −4, to give Cr(III) with 1 × L, at a net charge of −1", "what_changes": "the ligand L", "about": "These values are gathered from the members' own records, and the series may have further members that aren't given here. A pair of members is compared in the methods that have both. The methods disagree on it if two put it in opposite orders, each by more than any stated margin, and it's otherwise too close to tell if one is within that margin. Signs are counted likewise. A percentage is null where the mean size is within the margin. Agreement between methods doesn't show that they're right.", "quantities": [{"quantity": "log₁₀ K of binding, with 12 outer waters", "methods_and_checks": ["Single points in def2-TZVPD and SMD water, with any CCSD(T) in a local approximation (DLPNO) and near its basis limit, on B3LYP-D4's structures and vibrations of the lowest forms that a learned potential proposed, at 25 °C. Any CCSD(T) has ωB97M-V's outer waters. All methods share their arrangements, which scatter by about 6 kJ/mol a solute, so small differences between members may be chance. Against 553 binding constants that were measured, or follow from measured constants, ωB97M-V's values with 12 outer waters were 2.5 powers of ten off on average (50% of their mean size), with a mean error of +1.8. The other methods' average misses were: PBE0-D3(BJ) 3.3, r²SCAN-D4 2.9, CCSD(T) 2.5 (on 131). Between like-charged cases that differ only in the ion or the ligand, the 2741 changes were off by 67% of their measured mean size, and 92% of the 1754 of a power of ten or more had the right sign. Within one oxidation state, the 2708 changes were off by 67% of their measured mean size, and 92% of the 1736 of a power of ten or more had the right sign. The check of ωB97M-V, whose marks were 2 powers of ten, 50% and 85%, was missed."], "members": [{"member": "1-hydroxyethane-1,1-diphosphonate, as C₂H₄O₇P₂⁴⁻", "note": "[Cr(H₂O)₆]³⁺ + C₂H₄O₇P₂⁴⁻ ⇌ [Cr(C₂H₄O₇P₂)(H₂O)₄]⁻ + 2 H₂O.", "ωB97M-V": 22.8, "PBE0-D3(BJ)": 25.1, "r²SCAN-D4": 23.5}, {"member": "ethylenediaminetetraacetate, as C₁₀H₁₂N₂O₈⁴⁻", "note": "[Cr(H₂O)₆]³⁺ + C₁₀H₁₂N₂O₈⁴⁻ ⇌ [Cr(C₁₀H₁₂N₂O₈)]⁻ + 6 H₂O.", "ωB97M-V": 36.6, "PBE0-D3(BJ)": 39.0, "r²SCAN-D4": 38.6}], "agreement": {"margin": 0.5, "all methods": {"on_each_member's_sign": {"agree": 2, "disagree": 0}, "on_each_pair's_order": {"agree": 1, "disagree": 0}}, "PBE0-D3(BJ) against ωB97M-V": {"on_each_member's_sign": {"agree": 2, "disagree": 0}, "on_each_pair's_order": {"agree": 1, "disagree": 0}, "mean_difference": 2.35, "mean_absolute_difference_as_percent_of_the_mean_size": 7.9, "mean_absolute_difference_in_changes_between_members_as_percent_of_their_mean_size": 0.7}, "r²SCAN-D4 against ωB97M-V": {"on_each_member's_sign": {"agree": 2, "disagree": 0}, "on_each_pair's_order": {"agree": 1, "disagree": 0}, "mean_difference": 1.35, "mean_absolute_difference_as_percent_of_the_mean_size": 4.5, "mean_absolute_difference_in_changes_between_members_as_percent_of_their_mean_size": 9.4}}}, {"quantity": "log₁₀ K of binding, with no outer waters", "methods_and_checks": ["Single points in def2-TZVPD and SMD water, with any CCSD(T) in a local approximation (DLPNO) and near its basis limit, on B3LYP-D4's structures and vibrations of the lowest forms that a learned potential proposed, at 25 °C. Each species' form was chosen by ωB97M-V, allowing for outer waters, and so needn't be its lowest without them, or in another method. Against 553 binding constants that were measured, or follow from measured constants, ωB97M-V's values with no outer waters were 9.3 powers of ten off on average (185% of their mean size), with a mean error of +9.3. The other methods' average misses were: PBE0-D3(BJ) 10.0, r²SCAN-D4 10.1, LC-ωPBE-D3(BJ) 10.4, CCSD(T) 9.1 (on 188). Between like-charged cases that differ only in the ion or the ligand, the 2741 changes were off by 121% of their measured mean size, and 93% of the 1754 of a power of ten or more had the right sign. Within one oxidation state, the 2708 changes were off by 120% of their measured mean size, and 93% of the 1736 of a power of ten or more had the right sign. The check of ωB97M-V, whose marks were 2 powers of ten, 50% and 85%, was missed."], "members": [{"member": "1-hydroxyethane-1,1-diphosphonate, as C₂H₄O₇P₂⁴⁻", "note": "[Cr(H₂O)₆]³⁺ + C₂H₄O₇P₂⁴⁻ ⇌ [Cr(C₂H₅O₇P₂)(OH)(H₂O)₃]⁻ + 2 H₂O.", "ωB97M-V": 51.8, "PBE0-D3(BJ)": 55.0, "r²SCAN-D4": 54.9, "LC-ωPBE-D3(BJ)": 53.7}, {"member": "ethylenediaminetetraacetate, as C₁₀H₁₂N₂O₈⁴⁻", "note": "[Cr(H₂O)₆]³⁺ + C₁₀H₁₂N₂O₈⁴⁻ ⇌ [Cr(C₁₀H₁₂N₂O₈)]⁻ + 6 H₂O.", "ωB97M-V": 71.2, "PBE0-D3(BJ)": 72.2, "r²SCAN-D4": 72.7, "LC-ωPBE-D3(BJ)": 74.9}], "agreement": {"margin": 0.5, "all methods": {"on_each_member's_sign": {"agree": 2, "disagree": 0}, "on_each_pair's_order": {"agree": 1, "disagree": 0}}, "PBE0-D3(BJ) against ωB97M-V": {"on_each_member's_sign": {"agree": 2, "disagree": 0}, "on_each_pair's_order": {"agree": 1, "disagree": 0}, "mean_difference": 2.1, "mean_absolute_difference_as_percent_of_the_mean_size": 3.4, "mean_absolute_difference_in_changes_between_members_as_percent_of_their_mean_size": 11.3}, "r²SCAN-D4 against ωB97M-V": {"on_each_member's_sign": {"agree": 2, "disagree": 0}, "on_each_pair's_order": {"agree": 1, "disagree": 0}, "mean_difference": 2.3, "mean_absolute_difference_as_percent_of_the_mean_size": 3.7, "mean_absolute_difference_in_changes_between_members_as_percent_of_their_mean_size": 8.2}, "LC-ωPBE-D3(BJ) against ωB97M-V": {"on_each_member's_sign": {"agree": 2, "disagree": 0}, "on_each_pair's_order": {"agree": 1, "disagree": 0}, "mean_difference": 2.8, "mean_absolute_difference_as_percent_of_the_mean_size": 4.6, "mean_absolute_difference_in_changes_between_members_as_percent_of_their_mean_size": 9.3}}}, {"quantity": "the product's shortest bond from the centre to that ligand, in Å", "methods_and_checks": ["B3LYP-D4 in C-PCM water, with no outer waters. Each species' form was chosen by ωB97M-V, allowing for outer waters, and so needn't be its lowest without them, or in another method."], "members": [{"member": "1-hydroxyethane-1,1-diphosphonate, as C₂H₄O₇P₂⁴⁻", "note": "In [Cr(C₂H₅O₇P₂)(OH)(H₂O)₃]⁻.", "B3LYP-D4": 1.928}, {"member": "ethylenediaminetetraacetate, as C₁₀H₁₂N₂O₈⁴⁻", "note": "In [Cr(C₁₀H₁₂N₂O₈)]⁻.", "B3LYP-D4": 1.969}]}]}